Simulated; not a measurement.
{"formula": "Zr2PdC", "space_group": "Cmcm", "property": "electric field gradients and quadrupole couplings", "method": {"name": "r²SCAN", "program": "our DFT code", "known_error": "In our tests on 74 crystals, 83 quadrupole couplings of various elements lay typically 10% from the measured ones, and within 25% four times in five, though small ones can be far off."}, "notes": ["The gradients are for atoms at rest. Vzz is the tensor's principal value of largest size. A coupling is the size of eQVzz/h, for the isotope's tabulated quadrupole moment Q (Stone, IAEA, INDC(NDS)-0833, 2021). A site's number counts its element's sites in the structure's order.", "The gradient at Pd is what is left of large parts that cancel. In our repeats of gradients over 0.3 × 10²¹ V/m² that passed our other checks, our DFT code's and VASP's sizes differed by over a quarter at 3 of 36 sites of Pd and 12 of 55 of Pt."], "caution": "Some of these results are doubtful; see the notes after them.", "structure": {"cell": {"a": 3.271, "b": 16.613, "c": 4.725}, "sites": [["Zr", "4c", 0, 0.0971, 0.25], ["Zr", "4c", 0, 0.2914, 0.25], ["Pd", "4c", 0, 0.4572, 0.25], ["C", "4c", 0, 0.695, 0.25]], "relaxed_in": "r²SCAN", "starting_structure": "a calculated one from the Alexandria database"}, "values": {"sites": {"Zr1": {"Vzz_1e21_V_per_m2": 8.11, "asymmetry": 0.0, "isotope": "91Zr", "quadrupole_coupling_size_MHz": 34.5, "highest_NQR_line_MHz": 10.4}, "Zr2": {"Vzz_1e21_V_per_m2": -5.91, "asymmetry": 0.04, "isotope": "91Zr", "quadrupole_coupling_size_MHz": 25.1, "highest_NQR_line_MHz": 7.54}, "Pd": {"Vzz_1e21_V_per_m2": 11.2, "asymmetry": 0.62, "Vzz_axis": "along b (towards a neighbouring Zr)", "isotope": "105Pd", "quadrupole_coupling_size_MHz": 179, "highest_NQR_line_MHz": 50.4}, "C": {"Vzz_1e21_V_per_m2": 0.45, "asymmetry": 0.3}}}, "ground_state": {"method": "r²SCAN", "program": "our DFT code", "energy_above_hull_meV_per_atom": 54, "magnetic_order": "none"}, "notes_on_the_results": {"notes": ["By Löwdin's projections, Pd's d orbitals hold 9.30 electrons, and dxy + dx²−y² − (dxz + dyz)/2 − dz² is +0.04, with z along the axis of Vzz. These counts move charge from anions to cations, so they compare only between sites with like neighbours, and to about 0.03 electron. A positive imbalance makes Vzz more positive, but uneven p orbitals, which aren't counted, often outweigh it.", "At Zr1, Zr2 and C, a coarser mesh of k-points may change the gradient by up to a quarter, or by 0.04 × 10²¹ V/m² where it is small."]}, "run_times": {"this_property": ["Our DFT code, r²SCAN single point with electric field gradients, 2 runs (8 atoms): 12 s (1,440 k-points) and 20 s (3,000 k-points) on 16 vCPUs (AMD EPYC).", "Our DFT code, r²SCAN single point (8 atoms, 630 k-points): 11 s on 4 vCPUs (AMD EPYC).", "Together these used 9.3 vCPU-minutes."]}}